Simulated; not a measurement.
{"formula": "LaEu2SnN", "space_group": "P4/mmm", "property": "orbital make-up of the electronic states", "method": {"name": "r²SCAN+rVV10, with Löwdin's projections of the states", "program": "our DFT code", "known_error": "In our tests on 61 crystals, our DFT code and VASP agreed within 0.05 eV on a centre and 1 point on a share nine times in ten, but another choice of orbitals often changes a share by 10 to 60% of itself, and typically moves a centre by 0.1 eV, or by 0.3 for an early metal's d and 0.7 for a metal's p."}, "notes": ["Our DFT code projects the states on free atoms' orbitals, made orthogonal by Löwdin's method, and our own script averages over energy, so counts and shares are approximate.", "A shell's centre is the mean energy of the middle 80% of its filled states, over all its element's atoms, and its marks are the means around their 10% and 90% points. Its count includes its share of the bonds, so a formally empty shell has one too.", "What a shell has below the lowest energy that is counted, as in the 2s bands of N, O and F, is left out, so its count can be short.", "Energies are from the Fermi level, and states are counted down to −12 eV, or −17 for Sn 5s. A shell may have gaps between its marks, so its centre is a mean and needn't be a level. Weight in a distant band can pull a mark far out, and the centre too.", "Densities of states are of both spins, and are converged to about 5%, except beside narrow peaks and in dips. Those at the Fermi level are averaged over about 0.1 eV, so beside a steep edge they take in its tail.", "The rest of the states lies in shells that aren't named, such as most elements' outer s, or in no orbital, as between the atoms. Most metals' empty p shells aren't projected on, so their neighbours' counts and shares take in part of that weight.", "The d shells of La and Eu are wide enough to take in part of the neighbours' states, so their weight in the filled states and at the Fermi level can be too high.", "The f shell of La is empty in the free atom, so its count is mixed in from other states, and its weight in the filled states and at the Fermi level depends much on the projection.", "These states are calculated without spin–orbit coupling, which would split Eu 4f and Sn 5p.", "The remaining notes are on the crystal's structure and ground state.", "r²SCAN can make the volume of a compound of divalent Eu 5% too small. It also binds trivalent Eu too weakly, by about 0.6 eV for each Eu atom beyond its usual error, in our test against measurement."], "caution": "Some of these results are doubtful; see the notes after them.", "structure": {"cell": {"a": 5.033, "c": 5.057}, "sites": [["La", "1a", 0, 0, 0], ["Eu", "2e", 0, 0.5, 0.5], ["Sn", "1c", 0.5, 0.5, 0], ["N", "1b", 0, 0, 0.5]], "relaxed_in": "r²SCAN+rVV10", "starting_structure": "a guess, made by putting other elements into another crystal's structure, and relaxing or resizing it with learned potentials"}, "values": {"filled_shells": {"La 5d": {"electrons_per_atom": 1.8, "centre_eV": -2.05, "lower_mark_eV": -4.7, "upper_mark_eV": -0.5}, "La 4f": {"electrons_per_atom": 0.2, "centre_eV": -1.78, "lower_mark_eV": -3.2, "upper_mark_eV": -0.4}, "Eu 5d": {"electrons_per_atom": 1.4, "centre_eV": -2.13, "lower_mark_eV": -5.6, "upper_mark_eV": -0.5}, "Eu 4f": {"electrons_per_atom": 6.8, "centre_eV": -0.29, "lower_mark_eV": -0.4, "upper_mark_eV": -0.1}, "Sn 5s": {"electrons_per_atom": 1.3, "centre_eV": -6.92, "lower_mark_eV": -7.2, "upper_mark_eV": -6.5}, "Sn 5p": {"electrons_per_atom": 3.0, "centre_eV": -1.56, "lower_mark_eV": -2.5, "upper_mark_eV": -0.9}, "N 2p": {"electrons_per_atom": 4.0, "centre_eV": -2.67, "lower_mark_eV": -3.7, "upper_mark_eV": -1.7}}, "states_at_the_fermi_level_per_eV_per_atom": 0.62, "mean_states_per_eV_per_atom_in_ranges_from_the_fermi_level": {"−1.5 to 0 eV": 2.24, "−0.3 to 0 eV": 4.62, "0 to 0.3 eV": 0.23, "0 to 1.5 eV": 0.5}, "shares_at_the_fermi_level_percent": {"Eu 4f": 84, "Eu 5d": 5, "La 5d": 4, "N 2p": 3, "Sn 5p": 2, "La 4f": 1, "the rest": 1}, "states_at_the_fermi_level_per_eV_per_atom_of_its_element": {"La 5d": 0.12, "La 4f": 0.016, "Eu 5d": 0.08, "Eu 4f": 1.31, "Sn 5s": 0.002, "Sn 5p": 0.071, "N 2p": 0.1}}, "ground_state": {"method": "r²SCAN+rVV10", "program": "our DFT code", "energy_above_hull_meV_per_atom": 0, "magnetic_order": "ferromagnetic"}, "notes_on_the_results": {"notes": ["Averaged over about 0.1 eV, the curve that gives the ranges' means has 1.085 at its own Fermi level, so the figures at the Fermi level depend much on how the states are smeared and sampled.", "Within 1.5 eV of the Fermi level the density of states, per eV and atom and averaged over about 0.1 eV, is highest (8.31) at −0.35 eV. It stays above half of that from −0.47 to −0.12 eV. Within 1.5 eV of the Fermi level it is lowest (0.12) at −0.70 eV.", "The remaining notes are on the crystal's structure and ground state.", "r²SCAN puts europium's filled 4f states too high, which often closes a gap, and then makes its magnetic order unreliable. In that functional the crystal's electrons nearly fill whole bands, so the real one may well be a semiconductor.", "Spin–orbit coupling takes the ground state's density of states at the Fermi level from 0.62 to 1.12 per eV per atom. So large a change may come from a sharp peak, and is then unreliable.", "r²SCAN+rVV10 can choose the wrong magnetic order in a metal."]}, "run_times": {"this_property": ["Our DFT code, r²SCAN+rVV10 single point with density of states (5 atoms, 7×7×7 k-mesh, 13×13×13 k-mesh for the density of states, spin-polarised): 50 s on 16 vCPUs (Intel Xeon)."]}}